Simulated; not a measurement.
{"formula": "Sr2Ca3Pd4", "space_group": "P2_1/c", "property": "electric field gradients and quadrupole couplings", "method": {"name": "r²SCAN", "program": "our DFT code", "known_error": "In our tests on 74 crystals, 83 quadrupole couplings of various elements lay typically 10% from the measured ones, and within 25% four times in five, though small ones can be far off."}, "notes": ["The gradients are for atoms at rest. Vzz is the tensor's principal value of largest size. A coupling is the size of eQVzz/h, for the isotope's tabulated quadrupole moment Q (Stone, IAEA, INDC(NDS)-0833, 2021). A site's number counts its element's sites in the structure's order."], "caution": "Some of these results are doubtful; see the notes after them.", "structure": {"cell": {"a": 7.96, "b": 7.965, "c": 7.759, "beta": 108.65}, "sites": [["Sr", "4e", 0.306, 0.1765, 0.4282], ["Ca", "2a", 0, 0, 0], ["Ca", "4e", 0.2558, 0.6718, 0.2493], ["Pd", "4e", 0.0017, 0.1239, 0.6227], ["Pd", "4e", 0.4161, 0.5353, 0.6276]], "relaxed_in": "r²SCAN", "starting_structure": "a calculated one from the Alexandria database"}, "values": {"sites": {"Sr": {"Vzz_1e21_V_per_m2": 1.87, "asymmetry": 0.89, "isotope": "87Sr", "quadrupole_coupling_size_MHz": 13.8, "highest_NQR_line_MHz": 2.15}, "Ca1": {"Vzz_1e21_V_per_m2": 0.43, "asymmetry": 0.88, "Vzz_axis": "at 73° to its shortest bond (to Pd)", "isotope": "43Ca", "quadrupole_coupling_size_MHz": 0.422, "highest_NQR_line_MHz": 0.083}, "Ca2": {"Vzz_1e21_V_per_m2": 0.95, "asymmetry": 0.57, "Vzz_axis": "at 78° to its shortest bond (to Pd)", "isotope": "43Ca", "quadrupole_coupling_size_MHz": 0.936, "highest_NQR_line_MHz": 0.194}, "Pd1": {"Vzz_1e21_V_per_m2": -6.41, "asymmetry": 0.36, "isotope": "105Pd", "quadrupole_coupling_size_MHz": 102, "highest_NQR_line_MHz": 30.0}, "Pd2": {"Vzz_1e21_V_per_m2": -5.89, "asymmetry": 0.46, "isotope": "105Pd", "quadrupole_coupling_size_MHz": 93.9, "highest_NQR_line_MHz": 27.2}}}, "ground_state": {"method": "r²SCAN", "program": "our DFT code", "energy_above_hull_meV_per_atom": 0, "magnetic_order": "none"}, "notes_on_the_results": {"notes": ["The gradient at Pd1 and Pd2 is what is left of large parts that cancel. In our repeats of gradients over 0.3 × 10²¹ V/m² that passed our other checks, our DFT code's and VASP's sizes differed by over a quarter at 3 of 36 sites of Pd and 12 of 55 of Pt.", "At Sr, Pd1 and Pd2, a coarser mesh of k-points may change the gradient by up to a quarter, or by 0.04 × 10²¹ V/m² where it is small.", "Where the asymmetry is near 1, Vzz's sign and axis say little."]}, "run_times": {"this_property": ["Our DFT code, r²SCAN single point with electric field gradients, 2 runs (18 atoms): 36 s (192 k-points) and 63 s (392 k-points) on 16 vCPUs (Intel Xeon)."]}}